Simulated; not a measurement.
{"formula": "Ba2Sc2O5", "space_group": "Pbam", "property": "Raman spectrum", "method": {"name": "harmonic modes at Γ, from force constants, Born charges and Raman tensors by perturbation theory in r²SCAN, with Placzek's formula for a powder's areas at 532 nm and 300 K, off resonance", "program": "The DFT code, with our own scripts for the modes, their symmetries and their areas", "known_error": "In our tests on 40 insulators, half of 110 measured Raman lines were met within 1.4%, and nine in ten within 7%; the line of largest area was the one that is measured strongest in 8 of 10 crystals (whose spectra we took from memory), and no efficiency was set against a measured one."}, "notes": ["Strongest means of largest area. Widths aren't calculated, and a narrow line may stand taller.", "Only a few kinds of bond are examined in naming a mode's motion, so it may also stretch others.", "The remaining notes are on the crystal's structure and ground state.", "The gap in r²SCAN is typically 20 to 30% too narrow, by our tests."], "structure": {"cell": {"a": 5.967, "b": 11.808, "c": 3.996}, "sites": [["Ba", "4g", 0.2344, 0.1264, 0], ["Sc", "4h", 0.2364, 0.8674, 0.5], ["O", "2b", 0, 0, 0.5], ["O", "4g", 0.1928, 0.4013, 0], ["O", "4h", 0.0202, 0.742, 0.5]], "relaxed_in": "r²SCAN", "starting_structure": "a calculated one from the Materials Project"}, "values": {"lines_allowed_by_symmetry": 24, "strongest_line_cm-1": 559, "strongest_line_percent_of_area": 21, "strongest_line_efficiency_1e-9_per_cm_per_sr": 99, "total_efficiency_1e-9_per_cm_per_sr": 470, "lines": [{"frequency_cm-1": 72, "symmetry": "Ag", "area_percent_of_strongest": 37, "kinetic_energy_and_motion": "Ba 83%"}, {"frequency_cm-1": 77, "symmetry": "B2g", "area_percent_of_strongest": 22, "kinetic_energy_and_motion": "Ba 83%"}, {"frequency_cm-1": 94, "symmetry": "B3g", "area_percent_of_strongest": 4, "kinetic_energy_and_motion": "Ba 100%"}, {"frequency_cm-1": 96, "symmetry": "B1g", "area_percent_of_strongest": 3, "kinetic_energy_and_motion": "Ba 95%"}, {"frequency_cm-1": 98, "symmetry": "Ag", "area_percent_of_strongest": 23, "kinetic_energy_and_motion": "Ba 92%"}, {"frequency_cm-1": 121, "symmetry": "B1g", "area_percent_of_strongest": 5, "kinetic_energy_and_motion": "Ba 98%"}, {"frequency_cm-1": 159, "symmetry": "B2g", "area_percent_of_strongest": 2, "kinetic_energy_and_motion": "Sc 46%, O 37%, Ba 17%"}, {"frequency_cm-1": 173, "symmetry": "Ag", "area_percent_of_strongest": "<1", "kinetic_energy_and_motion": "O 71%, Sc 16%"}, {"frequency_cm-1": 196, "symmetry": "B1g", "area_percent_of_strongest": 5, "kinetic_energy_and_motion": "Sc 61%, O 38%"}, {"frequency_cm-1": 202, "symmetry": "B3g", "area_percent_of_strongest": 15, "kinetic_energy_and_motion": "Sc 81%, O 19%"}, {"frequency_cm-1": 205, "symmetry": "Ag", "area_percent_of_strongest": 42, "kinetic_energy_and_motion": "O 68%, Sc 27%"}, {"frequency_cm-1": 254, "symmetry": "B1g", "area_percent_of_strongest": 6, "kinetic_energy_and_motion": "O 66%, Sc 33%"}, {"frequency_cm-1": 254, "symmetry": "B3g", "area_percent_of_strongest": 2, "kinetic_energy_and_motion": "O 98%"}, {"frequency_cm-1": 272, "symmetry": "Ag", "area_percent_of_strongest": 56, "kinetic_energy_and_motion": "O 69%, Sc 29%"}, {"frequency_cm-1": 301, "symmetry": "B2g", "area_percent_of_strongest": 18, "kinetic_energy_and_motion": "O 71%, Sc 29%"}, {"frequency_cm-1": 319, "symmetry": "B1g", "area_percent_of_strongest": 1, "kinetic_energy_and_motion": "O 94%"}, {"frequency_cm-1": 362, "symmetry": "Ag", "area_percent_of_strongest": 15, "kinetic_energy_and_motion": "O 58%, Sc 40%"}, {"frequency_cm-1": 379, "symmetry": "Ag", "area_percent_of_strongest": 9, "kinetic_energy_and_motion": "Sc 49%, O 48%"}, {"frequency_cm-1": 402, "symmetry": "B1g", "area_percent_of_strongest": 1, "kinetic_energy_and_motion": "Sc 60%, O 36%"}, {"frequency_cm-1": 439, "symmetry": "B2g", "area_percent_of_strongest": 51, "kinetic_energy_and_motion": "O 86%; stretches Sc–O"}, {"frequency_cm-1": 439, "symmetry": "B3g", "area_percent_of_strongest": 47, "kinetic_energy_and_motion": "O 83%, Sc 17%; stretches Sc–O"}, {"frequency_cm-1": 445, "symmetry": "B1g", "area_percent_of_strongest": 7, "kinetic_energy_and_motion": "O 79%, Sc 20%"}, {"frequency_cm-1": 559, "symmetry": "Ag", "area_percent_of_strongest": 100, "kinetic_energy_and_motion": "O 78%, Sc 22%; stretches Sc–O"}, {"frequency_cm-1": 725, "symmetry": "B1g", "area_percent_of_strongest": 1, "kinetic_energy_and_motion": "O 85%; stretches Sc–O"}], "optical_modes_by_where_symmetry_allows_them": {"Raman": "8Ag + 8B1g + 4B2g + 4B3g", "infrared": "4B1u + 9B2u + 9B3u", "neither Raman nor infrared": "5Au"}, "mean_electronic_permittivity": 4.1}, "ground_state": {"method": "r²SCAN", "program": "dft", "energy_above_hull_meV_per_atom": 18, "magnetic_order": "none"}, "notes_on_the_results": {"notes": ["In the vibration at 559 cm⁻¹, with the largest move of an atom taken as 0.1 Å, the first-order changes of length include −0.10 to +0.13 Å for Sc–O (1.96 to 2.13 Å long, and changing most at 1.96) and −0.01 to +0.02 Å for Ba–O (2.69 to 2.95 Å long, and changing most at 2.69).", "For the three strongest lines, the sites with at least 15% of the kinetic energy are: O3 (74%) and Sc (22%) in the Ag line at 559 cm⁻¹; O2 (66%) and Sc (29%) in the Ag line at 272 cm⁻¹; O2 (82%) in the B2g line at 439 cm⁻¹. An element's sites are numbered in the structure's order.", "A separate calculation of its harmonic spectrum, by frozen waves, found no imaginary mode at its own wavevectors."]}, "run_times": {"this_property": ["r²SCAN DFPT Γ-point phonons, permittivity and Born charges with their ground state (18 atoms, 32 k-points, further k-points of its own for the field's response): 42 s on 16 vCPUs (AMD EPYC).", "r²SCAN DFPT Raman tensors and χ⁽²⁾ with their ground state (18 atoms, 24 k-points, 48-point k-mesh for the density and further k-points of its own for the field's response): 90 s on 16 vCPUs (AMD EPYC).", "Together these used 35 vCPU-minutes."]}}